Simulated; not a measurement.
{"formula": "ScPd3Au2", "space_group": "Cmmm", "property": "plasma frequency and Fermi velocity", "method": {"name": "r²SCAN", "program": "The DFT code and BoltzTraP2 26.3.1", "known_error": "In our tests on 28 metals, its plasma frequencies missed the measured ones by 13% in the median and were mostly too high, most of all in the magnets Fe and FeSn, at 1.7 and 2.6 times the measured."}, "notes": ["BoltzTraP2 interpolated the bands from 904 irreducible k-points. The sums over the Fermi surface are at 300 K, without spin–orbit coupling. The plasma frequency is Drude's, unscreened. All electrons are taken to have one mean free path λ, which isn't calculated. Correlations that make electrons heavier are left out."], "structure": {"cell": {"a": 4.043, "b": 12.346, "c": 3.917}, "sites": [["Sc", "2a", 0, 0, 0], ["Pd", "2c", 0.5, 0, 0.5], ["Pd", "4j", 0, 0.1657, 0.5], ["Au", "4i", 0, 0.3366, 0]], "relaxed_in": "r²SCAN", "starting_structure": "a calculated one from the Alexandria database"}, "values": {"plasma_frequency_eV": 4.91, "rms_fermi_velocity_1e5_m_per_s": 7.07, "resistivity_times_mean_free_path_1e-16_ohm_m2": 15.1, "lowest_plasma_frequency_eV": 3.71, "highest_plasma_frequency_eV": 5.62, "resistivity_times_mean_free_path_along_best_axis_1e-16_ohm_m2": 11.2, "resistivity_times_mean_free_path_along_worst_axis_1e-16_ohm_m2": 25.3}, "ground_state": {"method": "r²SCAN", "program": "dft", "energy_above_hull_meV_per_atom": 0, "magnetic_order": "none"}, "notes_on_the_results": {"notes": ["The plasma frequency is 5.62 eV along c, 5.18 along a and 3.71 along b, with a root mean square of 4.91. On their own k-mesh, these sums have 0.30 states per eV and atom at the Fermi level.", "The resistivity times λ is 11.2 × 10⁻¹⁶ Ω m² along c, 14.4 along a and 25.3 along b, with a harmonic mean of 15.1."]}, "run_times": {"this_property": ["r²SCAN single point with band energies (6 atoms, 480 k-points, bands at 136 k-points): 22 s on 4 vCPUs (AMD EPYC).", "r²SCAN single point with band energies, 4 runs (6 atoms, 480 k-points): from 9 s (bands at 320 k-points) to 14 s (bands at 904 k-points) on 16 vCPUs (AMD EPYC), summing to 44 s.", "BoltzTraP2, band interpolation and Boltzmann transport, 3 runs (6 atoms, 4 bands): from 8 s (136 irreducible k-points) to 11 s (904 irreducible k-points) on 4 vCPUs (AMD EPYC), summing to 27 s.", "Together these used 15 vCPU-minutes."]}}